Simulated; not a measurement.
{"formula": "Y2InO4Br", "space_group": "Cmcm", "property": "band gap", "method": {"name": "HSE06, without phonons or spin–orbit coupling, but for the values that name the coupling", "program": "dft", "known_error": "In our tests on crystals other than halides to which it gave 4 to 6 eV, HSE06 missed 14 measured band gaps by 0.4 eV on average, nearly always too narrow, and 28 edges of absorption by as much, either way."}, "notes": ["HSE06's band edges were sought on its k-mesh, at points where the ground state's bands lie at or near their edges, and where its own levels pointed to a narrower gap. So a place that symmetry doesn't fix is usually taken from those bands, and is only rough.", "Coordinates of k are in the reciprocal axes of the conventional cell."], "values": {"band_gap_eV": 4.72, "gap_type": "indirect, but nearly direct", "valence_top_at": "near k = (0.43, 0.08, 0)", "conduction_bottom_at": "Γ", "least_direct_gap_eV": 4.75, "least_direct_gap_at": "Γ", "band_gap_with_spin_orbit_eV": 4.72}, "structure": {"cell": {"a": 4.032, "b": 11.274, "c": 11.635}, "sites": [["Y", "8f", 0, 0.3199, 0.1013], ["In", "4c", 0, 0.6252, 0.25], ["O", "4c", 0, 0.1914, 0.25], ["O", "4c", 0, 0.4439, 0.25], ["O", "8f", 0, 0.2701, 0.5906], ["Br", "4a", 0, 0, 0]], "relaxed_in": "r²SCAN", "starting_structure": "a calculated one, made by putting other elements into a structure from the Materials Project or the Crystallography Open Database and relaxing it with the learned potential PET-OMat"}, "ground_state": {"method": "r²SCAN", "program": "dft", "energy_above_hull_meV_per_atom": 28, "band_gap_eV": 3.81, "magnetic_order": "none"}, "notes_on_the_results": {"notes": ["Spin–orbit coupling doesn't change the gap in r²SCAN on this structure, and so is taken not to change HSE06's."]}, "run_times": {"this_property": ["HSE06 single point with band energies (16 atoms, 24 k-points, bands at 4 k-points): 12 s on 16 vCPUs (Intel Xeon).", "r²SCAN+SOC single point with band energies (16 atoms, 40 k-points, with a search for the band edges over many further k-points): 15 s on 16 vCPUs (Intel Xeon).", "Together these used 7.2 vCPU-minutes.", "Of these, the runs added for a study of the band edges with spin–orbit coupling (methods run: r²SCAN+SOC) used 4.0 vCPU-minutes.", "A calculation may also rest on runs that weren't added for it."]}}